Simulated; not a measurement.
{"formula": "Ho3Co2Zn4", "space_group": "C2/m", "property": "magnetic ordering temperature, exchange couplings and magnons", "method": {"name": "r²SCAN linear response, with a classical Monte Carlo", "program": "Our DFT code and UppASD 6.0.2"}, "notes": ["The spins are turned slightly, with all the electrons free to relax, and the energy is mapped on E = −Σ J e·e over pairs of unit vectors, so a positive J favours parallel spins.", "The Curie–Weiss temperature is much rougher than an ordering temperature, and can have the wrong sign where couplings compete.", "A coupling's neighbours are the number of such pairs that an atom of its first site has, on average.", "The remaining notes are on the crystal's structure and ground state.", "Ho is calculated as trivalent, with its 4f electrons held in the core, so their moment and levels are left out. Its PAW file is pslibrary's, regenerated with an added f projector that was set by agreement with VASP.", "r²SCAN puts the magnetic metals Cr, Fe and Co too low in energy beside many of their compounds, so one that has been made can seem unstable, most of all where that element is among its competing phases.", "r²SCAN can give a metal moments that are too large, or that the real one lacks, and can choose the wrong order."], "caution": "Some of these results are doubtful; see the notes after them.", "structure": {"cell": {"a": 10.551, "b": 4.136, "c": 8.332, "beta": 112.86}, "sites": [["Ho", "2a", 0, 0, 0], ["Ho", "4i", 0.3189, 0, 0.3492], ["Co", "4i", 0.3963, 0, 0.7315], ["Zn", "4i", 0.0407, 0, 0.3762], ["Zn", "4i", 0.2828, 0, 0.9438]], "relaxed_in": "r²SCAN", "starting_structure": "a calculated one from the Alexandria database"}, "values": {"neel_temperature_without_4f_moments_K": 425, "mean_field_temperature_without_4f_moments_K": 518, "curie_weiss_temperature_without_4f_moments_K": -134, "model_keeps_the_order": true, "magnon_bandwidth_meV": 374, "fastest_magnon_speed_km_per_s": 130, "slowest_magnon_speed_km_per_s": 94, "mean_spins_with_what_they_induce_μB": {"Co": 0.93}, "chief_couplings": [{"pair": "Co–Co", "distance_Å": 4.14, "neighbours": 2, "spins": "parallel", "J_meV": 18.4}, {"pair": "Co–Co", "distance_Å": 4.14, "neighbours": 1, "spins": "opposed", "J_meV": -9.8}, {"pair": "Co–Co", "distance_Å": 4.41, "neighbours": 2, "spins": "opposed", "J_meV": -11.7}, {"pair": "Co–Co", "distance_Å": 5.12, "neighbours": 1, "spins": "opposed", "J_meV": -17.5}, {"pair": "Co–Co", "distance_Å": 6.58, "neighbours": 2, "spins": "opposed", "J_meV": -4.5}, {"pair": "Co–Co", "distance_Å": 6.67, "neighbours": 2, "spins": "opposed", "J_meV": -4.5}, {"pair": "Co–Co", "distance_Å": 7.35, "neighbours": 2, "spins": "opposed", "J_meV": -4.5}]}, "ground_state": {"method": "r²SCAN", "program": "our DFT code", "energy_above_hull_meV_per_atom": 104, "magnetic_order_without_4f_moments": "antiferromagnetic"}, "notes_on_the_results": {"notes": ["In this calculation it is a metal. The 4f spins of Ho are left out, since those electrons are held in the core. So these results are for the other spins alone. In the real crystal the 4f spins couple to those, which can change the order, its temperature and its magnons, most where the other spins' own couplings are weak.", "All of one atom's couplings add up to: Co +134 meV. In such a sum each counts as positive where it favours this order. The model fades them out between 12 and 24 Å, and each sum is of the faded ones, though the chief couplings are given whole. In the model, parallel spins lie 84 meV per spin above this order, with the structure held.", "In the model this order is stable against every small turn, so no spiral, canting or other order lies lower.", "Moments this small change their size as they turn, which the model leaves out, so the temperatures may be wrong by a factor of two or more.", "The magnons are from linear spin-wave theory without anisotropy. The higher magnons would be broadened by the electrons' spin flips. The model holds these small moments at a fixed size, so its magnons may be far off.", "The response is on a k-mesh of 648 points, with a smearing of 0.1 eV.", "A metal's distant couplings converge slowly. In our test on 142 metals of up to 16 atoms, by the force theorem, a k-mesh 1.5 times as fine, with the couplings faded out by 36 Å, changed the mean-field temperature by a median 1%. It changed those stiffnesses and magnon speeds that we would give as values by a median 3%, and one in ten by over 14%, and it reversed the order's stability against small turns in 9 of the metals."]}, "run_times": {"this_property": ["Our DFT code, r²SCAN single point (9 atoms, 100 k-points, spin-polarised, light settings): 1.8 min on 4 vCPUs (Intel Xeon).", "Our DFT code, r²SCAN single point with exchange couplings (9 atoms, 648 k-points, spin-polarised): 8.4 min on 16 vCPUs (Intel Xeon).", "UppASD, classical Heisenberg Monte Carlo temperature scan with the model's ground state and spin waves (2 spins and 688 couplings per cell, supercells of some thousands of spins): 8.7 min on 2 vCPUs (AMD EPYC).", "Together these used 2.7 vCPU-hours."]}}